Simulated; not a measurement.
{"formula": "Cd3ZnS4", "space_group": "P-43m", "property": "self-trapping of a carrier as a small polaron", "of": {"carrier": "hole"}, "method": {"name": "r²SCAN supercell at one k-point, searched from several distortions in PBEsol, with the carrier's self-interaction avoided by taking its energy from an orbital of the distorted, neutral cell and its forces from a run with a twentieth of it, and corrected for the cell's size", "program": "VASP 6.6.1, with our DFT code for the permittivities, and pydefect 0.10.1 for the correction", "known_error": "In 34 cases in oxides and halides, of which only three were free holes, it agreed with measurement on whether a carrier traps itself."}, "notes": ["The remaining notes are on the crystal's structure and ground state.", "The gap in r²SCAN is typically 20 to 30% too narrow, by our tests."], "caution": "Some of these results are doubtful; see the notes after them.", "structure": {"cell": {"a": 5.753}, "sites": [["Cd", "3c", 0, 0.5, 0.5], ["Zn", "1a", 0, 0, 0], ["S", "4e", 0.2365, 0.2365, 0.2365]], "relaxed_in": "r²SCAN", "starting_structure": "a calculated one from the Materials Project"}, "values": {"trapping_energy_eV": 0.0}, "ground_state": {"method": "r²SCAN", "program": "our DFT code", "energy_above_hull_meV_per_atom": 13, "magnetic_order": "none"}, "notes_on_the_results": {"notes": ["The supercell has 48 atoms, and its images lie 10.0 Å apart. In that cell, at one mean-value k-point, away from Γ, VASP relaxed three starting distortions with PBEsol, and then with r²SCAN the lowest that stayed localised and the likeliest that didn't. In r²SCAN, at that k-point, the undistorted cell's highest filled orbital is 77% on S and 18% on Cd, counting only what lies within spheres about the atoms.", "No self-trapped hole was found. Held on a pair of S that were 4.07 Å apart, it costs 0.48 eV more than a free hole at the valence-band top, and is on the verge of spreading out. So the trapping energy is given as 0. A large polaron, wider than the cell, isn't ruled out.", "A starting distortion around a single atom was calculated for S, and for no other element. The valence-band top is mixed with Cd's 4d levels, which r²SCAN puts too high. That favours a free hole, so a hole that would trap itself may have been missed."]}, "run_times": {"this_property": ["Our DFT code, r²SCAN single point (8 atoms, 54 k-points): 11 s on 4 vCPUs (Intel Xeon).", "Our DFT code, r²SCAN DFPT Γ-point phonons, permittivity and Born charges with their ground state (8 atoms, 5×5×5 k-mesh, further k-points of its own for the field's response): 21 s on 16 vCPUs (AMD EPYC).", "pydefect, finite-size charge corrections, 5 runs: 2 to 3 s each on 4 vCPUs (AMD EPYC), summing to 12 s."]}}